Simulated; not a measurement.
{"series": "Capture at the (-1/-2) level of interstitial Ni, in several hosts", "what_changes": "the host", "about": "These values are gathered from the members' own records, and the series may have further members that aren't given here. A pair of members is compared in the methods that have both. The methods disagree on it if two put it in opposite orders, each by more than any stated margin, and it's otherwise too close to tell if one is within that margin. Signs are counted likewise. A percentage is null where the mean size is within the margin. Agreement between methods doesn't show that they're right.", "quantities": [{"quantity": "the level above the valence band, in eV", "methods_and_checks": ["DFT, in supercells of 120 to 224 sites, with the screened hybrid HSE06, r²SCAN with 1/ε∞ of exact exchange (DD-r²SCAN), the middle-range hybrid HISS and plain r²SCAN. Each has its own band edges and its own curves, along the line between the two charges' minima. A small v is a vacancy. HSE06's levels passed their lab check, missing 55 measured ones, mostly in Si, Ge and GaN, by 0.13 eV on average (10% of the gap), while HISS's and r²SCAN's failed it. HSE06's differences within a host missed by 0.14 eV, nearly their own mean size, its only three in oxides were about 0.4 eV too shallow, and no gate oxide or silicon nitride was checked."], "members": [{"member": "Ni_i in monoclinic HfO₂", "note": "-1 is never the stable charge. Its own record has further notes.", "HSE06": 5.11, "DD-r²SCAN": 5.69, "HISS": 5.92, "r²SCAN": 4.12}, {"member": "Ni_i in α-Al₂O₃", "note": "-1 is never the stable charge. Its own record has further notes.", "HSE06": 6.8, "DD-r²SCAN": 7.94, "HISS": 7.51, "r²SCAN": 6.07}], "agreement": {"margin": 0.03, "all methods": {"on_each_member's_sign": {"agree": 2, "disagree": 0}, "on_each_pair's_order": {"agree": 1, "disagree": 0}}, "DD-r²SCAN against HSE06": {"on_each_member's_sign": {"agree": 2, "disagree": 0}, "on_each_pair's_order": {"agree": 1, "disagree": 0}, "mean_difference": 0.86, "mean_absolute_difference_as_percent_of_the_mean_size": 14.4, "mean_absolute_difference_in_changes_between_members_as_percent_of_their_mean_size": 33.1}, "HISS against HSE06": {"on_each_member's_sign": {"agree": 2, "disagree": 0}, "on_each_pair's_order": {"agree": 1, "disagree": 0}, "mean_difference": 0.76, "mean_absolute_difference_as_percent_of_the_mean_size": 12.8, "mean_absolute_difference_in_changes_between_members_as_percent_of_their_mean_size": 5.9}, "r²SCAN against HSE06": {"on_each_member's_sign": {"agree": 2, "disagree": 0}, "on_each_pair's_order": {"agree": 1, "disagree": 0}, "mean_difference": -0.86, "mean_absolute_difference_as_percent_of_the_mean_size": 14.4, "mean_absolute_difference_in_changes_between_members_as_percent_of_their_mean_size": 15.4}}}, {"quantity": "the mean of the two charges' relaxation energies, in eV", "methods_and_checks": ["DFT, in supercells of 120 to 224 sites, with the screened hybrid HSE06, r²SCAN with 1/ε∞ of exact exchange (DD-r²SCAN), the middle-range hybrid HISS and plain r²SCAN. Each has its own band edges and its own curves, along the line between the two charges' minima. A small v is a vacancy. These missed their lab check: 20 in HSE06, mostly in GaN, were too large by 0.17 eV on average (53% of their mean), as an offset and not a factor, though changes within a host were good to 28%."], "members": [{"member": "Ni_i in monoclinic HfO₂", "note": "-1 is never the stable charge. Its own record has further notes. r²SCAN's rests on an extended curve.", "HSE06": 1.54, "DD-r²SCAN": 1.67, "HISS": 1.68, "r²SCAN": 1.34}, {"member": "Ni_i in α-Al₂O₃", "note": "-1 is never the stable charge. Its own record has further notes. HSE06's and r²SCAN's rest on an extended curve.", "HSE06": 1.96, "DD-r²SCAN": 2.1, "HISS": 2.17, "r²SCAN": 1.86}], "agreement": {"margin": 0.03, "all methods": {"on_each_member's_sign": {"agree": 2, "disagree": 0}, "on_each_pair's_order": {"agree": 1, "disagree": 0}}, "DD-r²SCAN against HSE06": {"on_each_member's_sign": {"agree": 2, "disagree": 0}, "on_each_pair's_order": {"agree": 1, "disagree": 0}, "mean_difference": 0.135, "mean_absolute_difference_as_percent_of_the_mean_size": 7.7, "mean_absolute_difference_in_changes_between_members_as_percent_of_their_mean_size": 2.4}, "HISS against HSE06": {"on_each_member's_sign": {"agree": 2, "disagree": 0}, "on_each_pair's_order": {"agree": 1, "disagree": 0}, "mean_difference": 0.175, "mean_absolute_difference_as_percent_of_the_mean_size": 10.0, "mean_absolute_difference_in_changes_between_members_as_percent_of_their_mean_size": 16.7}, "r²SCAN against HSE06": {"on_each_member's_sign": {"agree": 2, "disagree": 0}, "on_each_pair's_order": {"agree": 1, "disagree": 0}, "mean_difference": -0.15, "mean_absolute_difference_as_percent_of_the_mean_size": 8.6, "mean_absolute_difference_in_changes_between_members_as_percent_of_their_mean_size": 23.8}}}, {"quantity": "the classical barrier to capturing an electron, in eV, where the level is in the gap and the curves give one under 2.5", "methods_and_checks": ["DFT, in supercells of 120 to 224 sites, with the screened hybrid HSE06, r²SCAN with 1/ε∞ of exact exchange (DD-r²SCAN), the middle-range hybrid HISS and plain r²SCAN. Each has its own band edges and its own curves, along the line between the two charges' minima. A small v is a vacancy. These missed their lab check: half of 16 in HSE06 were 0.12 to 2.3 eV where the measured activation energy is under 0.09, so a high one doesn't show that the real capture is slow."], "members": [{"member": "Ni_i in monoclinic HfO₂", "note": "-1 is never the stable charge. Its own record has further notes."}, {"member": "Ni_i in α-Al₂O₃", "note": "-1 is never the stable charge. Its own record has further notes.", "DD-r²SCAN": 0.01, "HISS": 0.05}]}]}